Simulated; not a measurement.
{"formula": "HfNb2C3", "space_group": "P-3m1", "property": "phonon spectrum", "method": {"name": "harmonic phonons by finite displacements in r²SCAN", "program": "The DFT code for the forces and phonopy 4.13 for the interpolation, with our own scripts for the force constants and sums", "known_error": "In our tests on crystals that r²SCAN makes metals without moments, the entropy at 298 K was typically 2% from the measured one and at worst 13% too low (13 crystals), the highest optical frequency at Γ, without any longitudinal shift, typically 4% and at worst 14% (14), and the zone's boundary wasn't tested."}, "notes": ["The force constants are from frozen waves at 8 distinct wavevectors, on a superlattice that is at least 12 Å across.", "The electrons are smeared by 0.15 eV, which weakens any anomaly that comes from the Fermi surface.", "The sums over the modes are given whether or not the crystal survives to each temperature, and leave out anharmonicity, thermal expansion and the electrons' part.", "The k-points can move a metal's low modes far: in our tests a denser mesh raised one by half in one metal, and made a large imaginary one real in another.", "An instability that the Fermi surface causes between the calculated wavevectors could be missed, as could a weak one to a uniform strain.", "The Debye temperature is that of a Debye spectrum with the same mean frequency, and can lie far from the usual one, which rests on the sound waves.", "The dispersion's lines are in the reciprocal axes of the conventional cell, and run from Γ up to the wave that doubles the primitive cell. A point with * is interpolated, which is least sure for the lowest branches, and can make a real mode imaginary.", "The values leave out spin–orbit coupling."], "structure": {"cell": {"a": 3.206, "c": 7.841}, "sites": [["Hf", "1a", 0, 0, 0], ["Nb", "2d", "1/3", "2/3", 0.3399], ["C", "1b", 0, 0, 0.5], ["C", "2d", "1/3", "2/3", 0.828]], "relaxed_in": "r²SCAN", "starting_structure": "a calculated one from the Open Quantum Materials Database"}, "values": {"has_imaginary_modes": false, "highest_frequency_cm-1": 696, "optical_frequencies_at_gamma_cm-1": [122, 122, 136, 136, 204, 227, 525, 525, 536, 541, 541, 577, 577, 620, 638], "frequencies_at_zone_boundary_cm-1": {"A": [83, 83, 103, 103, 126, 151, 151, 165, 281, 519, 519, 543, 543, 560, 573, 585, 585, 696], "L": [121, 124, 164, 182, 203, 211, 220, 237, 247, 533, 565, 565, 570, 581, 582, 592, 600, 679], "M": [133, 145, 149, 166, 198, 209, 227, 239, 247, 546, 549, 557, 578, 582, 584, 586, 640, 654]}, "dispersion_cm-1": {"(ζ, 0, 0)": {"ζ = 0": [0, 0, 0, 122, 122, 136, 136, 204, 227, 525, 525, 536, 541, 541, 577, 577, 620, 638], "ζ = 1/8*": [63, 67, 102, 119, 137, 153, 159, 209, 234, 521, 528, 539, 545, 551, 569, 576, 613, 647], "ζ = 1/4": [109, 111, 131, 160, 181, 183, 192, 229, 241, 525, 534, 545, 548, 552, 579, 592, 613, 649], "ζ = 3/8*": [124, 135, 147, 180, 191, 204, 225, 235, 245, 538, 547, 553, 561, 566, 583, 597, 636, 646], "ζ = 1/2": [133, 145, 149, 166, 198, 209, 227, 239, 247, 546, 549, 557, 578, 582, 584, 586, 640, 654]}, "(ζ, ζ, 0)": {"ζ = 0": [0, 0, 0, 122, 122, 136, 136, 204, 227, 525, 525, 536, 541, 541, 577, 577, 620, 638], "ζ = 1/6*": [110, 124, 155, 158, 176, 188, 211, 233, 239, 525, 536, 538, 560, 565, 580, 603, 605, 639], "ζ = 1/4": [114, 154, 170, 179, 193, 199, 206, 223, 244, 531, 554, 560, 572, 577, 581, 595, 606, 633], "ζ = 1/3*": [129, 155, 155, 195, 198, 198, 201, 221, 221, 546, 546, 563, 575, 575, 578, 601, 601, 626], "ζ = 1/2": [133, 145, 149, 166, 198, 209, 227, 239, 247, 546, 549, 557, 578, 582, 584, 586, 640, 654]}, "(0, 0, ζ)": {"ζ = 0": [0, 0, 0, 122, 122, 136, 136, 204, 227, 525, 525, 536, 541, 541, 577, 577, 620, 638], "ζ = 1/8*": [27, 27, 43, 120, 120, 139, 139, 195, 240, 524, 524, 539, 541, 541, 578, 578, 606, 655], "ζ = 1/4*": [52, 52, 82, 115, 115, 144, 144, 183, 260, 521, 521, 542, 542, 546, 581, 581, 590, 676], "ζ = 3/8*": [73, 73, 108, 108, 112, 149, 149, 172, 275, 519, 519, 543, 543, 555, 578, 584, 584, 691], "ζ = 1/2": [83, 83, 103, 103, 126, 151, 151, 165, 281, 519, 519, 543, 543, 560, 573, 585, 585, 696]}}, "density_of_states": {"bin_width_cm-1": 40, "percent_of_modes": [0, 1, 5, 13, 14, 14, 4, 0, 0, 0, 0, 0, 1, 18, 21, 7, 4, 0]}, "mean_frequency_cm-1": 377, "mean_frequency_by_element_cm-1": {"Hf": 156, "Nb": 195, "C": 572}, "debye_temperature_of_the_mean_frequency_K": 723, "widest_gap_cm-1": 234, "branch_groups": [{"branches": 9, "range_cm-1": [0, 281], "kinetic_energy_percent": {"Nb": 66, "Hf": 33}}, {"branches": 9, "range_cm-1": [515, 696], "kinetic_energy_percent": {"C": 99}}], "zero_point_energy_meV_per_atom": 70.1, "vibrational_free_energy_meV_per_atom": {"50 K": 70, "100 K": 69, "200 K": 60, "298 K": 45, "600 K": -37, "1000 K": -202}, "vibrational_entropy_J_per_K_mol_atoms": {"50 K": 0.8, "100 K": 4.3, "200 K": 11.8, "298 K": 18.4, "600 K": 33.1, "1000 K": 45.2}, "isochoric_heat_capacity_J_per_K_mol_atoms": {"50 K": 2.5, "100 K": 7.7, "200 K": 14.4, "298 K": 18.5, "600 K": 22.9, "1000 K": 24.2}, "isochoric_specific_heat_at_298_K_J_per_g_K": 0.277, "mean_on_site_force_constant_N_per_m": {"Hf": 285, "Nb": 227, "C": 234}, "rms_displacement_along_one_axis_at_298_K_Å": {"Hf": 0.048, "Nb": 0.052, "C": 0.058}, "rms_displacement_along_one_axis_at_0_K_Å": {"Hf": 0.026, "Nb": 0.032, "C": 0.05}, "rms_displacement_by_axis_at_298_K_Å": {"Hf": {"c": 0.05, "perpendicular to c": 0.046}, "Nb": {"c": 0.05, "perpendicular to c": 0.053}, "C": {"c": 0.057, "perpendicular to c": 0.058}}}, "ground_state": {"method": "r²SCAN", "program": "dft", "energy_above_hull_meV_per_atom": 0, "magnetic_order": "none"}, "notes_on_the_results": {"notes": ["The zone's boundary is listed only where a wave doubles the cell. The softest mode there has 89% of its kinetic energy on Hf, and moves the atoms mostly perpendicular to c. Hf moves furthest."]}, "run_times": {"this_property": ["r²SCAN single point (6 atoms, 2,048 k-points): 21 s on 4 vCPUs (Intel Xeon).", "r²SCAN single point, 49 runs: from 18 s (6 atoms, 2,048 k-points) to 5.1 min (24 atoms, 512 k-points) on 16 vCPUs, summing to 1.7 h.", "phonopy, phonon spectrum and thermal properties from given force constants (6 atoms): 2 s on 4 vCPUs (AMD EPYC).", "phonopy, phonon density of states from given force constants (6 atoms): 2 s on 4 vCPUs (AMD EPYC).", "phonopy, phonon dispersion from given force constants (6 atoms): 2 s on 4 vCPUs (AMD EPYC).", "Together these used 27 vCPU-hours."]}}